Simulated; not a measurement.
{"formula": "Co3Pt", "space_group": "Pmm2", "property": "relaxed structure and formation energy", "method": {"name": "r²SCAN", "program": "dft", "known_error": "On magnetic metals in our tests, it missed measured formation enthalpies by 0.08 eV per atom and volumes by 2% on average. Its competing phases and elements may have used any of our builds. Put on one zero, their energies agreed within 0.13 meV per atom in nine of ten, but about one magnetic run in fifty ended in another state."}, "notes": ["A learned potential took the relaxation's first steps, and DFT finished it. No distortion of lower symmetry was looked for, except any that an order of spins or orbitals brings, so the crystal may be unstable against one.", "The values with spin–orbit coupling rest on a further run, with no atom moved and the spins started along c. All the others leave it out.", "The hull is built from a list of measured and predicted phases of these elements, in the same method. Most of those were relaxed by a learned potential and then loosely by DFT, which in a few left the potential's cell as it was.", "In our tests the cohesive energies of 22 transition metals missed by 0.4 eV per atom on average, and a compound carries its elements' errors in proportion.", "The states at the Fermi level are averaged over about 0.1 eV.", "A label such as Co1 counts that element's sites, in the structure's order.", "The formation energy is relative to ferromagnetic fcc Co (lower in r²SCAN than its usual form) and fcc Pt.", "r²SCAN puts the magnetic metals Cr, Fe and Co too low in energy beside many of their compounds, so one that has been made can seem unstable, most of all where that element is among its competing phases. In our tests, the formation energies of CoSb, Co₂P, Zr₂Co, HfCo₂, FeGe, FeSi and Cr₃Si lay about 0.1 to 0.2 eV per atom above measured ones, but those of Pt's alloys with Cr or Fe (CrPt₃, FePt, FePt₃ and Fe₃Pt) lay about as far below.", "r²SCAN can give a metal moments that are too large, or that the real one lacks, and can choose the wrong order."], "caution": "Some of these results are doubtful; see the notes after them.", "structure": {"cell": {"a": 2.637, "b": 4.12, "c": 4.448}, "sites": [["Co", "1a", 0, 0, 0], ["Co", "1b", 0, 0.5, 0.3201], ["Co", "1c", 0.5, 0, 0.4696], ["Pt", "1d", 0.5, 0.5, 0.8208]], "relaxed_in": "r²SCAN", "before_relaxation": {"source": "a calculated one from the Alexandria database", "space_group": "Pmm2", "cell": {"a": 2.633, "b": 4.154, "c": 4.495}, "sites": [["Co", "1a", 0, 0, 0], ["Co", "1b", 0, 0.5, 0.3162], ["Co", "1c", 0.5, 0, 0.4696], ["Pt", "1d", 0.5, 0.5, 0.8163]]}}, "values": {"formation_energy_eV_per_atom": -0.046, "energy_above_hull_meV_per_atom": 71, "cohesive_energy_eV_per_atom": 5.01, "band_gap_eV": 0.0, "states_at_fermi_level_per_eV_per_atom": 0.67, "unenhanced_sommerfeld_coefficient_mJ_per_K2_per_mol_of_atoms": 1.57, "density_g_per_cm3": 12.78, "volume_Å3_per_atom": 12.08, "magnetic_order": "ferromagnetic", "kind_of_order_is_decided_in_this_method": true, "net_moment_μB_per_formula_unit": 6.06, "formation_energy_with_spin_orbit_eV_per_atom": -0.045, "band_gap_with_spin_orbit_eV": 0.0, "states_at_fermi_level_with_spin_orbit_per_eV_per_atom": 0.68, "dimensions_of_bonding": 3, "is_polar": true, "nearest_neighbours_Å": {"Co–Co": 2.47, "Co–Pt": 2.57}, "neighbours": {"Co1": "8 Co at 2.47 to 2.70 Å and 4 Pt at 2.57 Å [anticuboctahedron]", "Co2": "8 Co (2 at 2.50, 4 at 2.53 and 2 at 2.64 Å) and 4 Pt (2 at 2.58 and 2 at 2.59 Å) [anticuboctahedron]", "Co3": "10 Co at 2.47 to 2.70 Å and 2 Pt at 2.59 Å [anticuboctahedron]", "Pt": "10 Co (4 at 2.57, 2 at 2.58 and 4 at 2.59 Å) and 2 Pt at 2.64 Å [anticuboctahedron]"}, "lowest_mixture_of_other_formulas": [{"formula": "CoPt", "space_group": "P4/mmm", "share_of_atoms": 0.5, "formation_energy_eV_per_atom": -0.136, "structure_is_from": "the Materials Project"}, {"formula": "Co", "share_of_atoms": 0.5}], "energy_above_that_mixture_meV_per_atom": 22}, "notes_on_the_results": {"notes": ["The crystal lies 71 meV per atom above another structure of this formula, one from the Materials Project in space group P6_3/mmc. That structure has a formation energy of −0.117 eV per atom and 12.0 Å³ per atom, and is listed with 8 atoms in its primitive cell. On its own mesh of k-points, that structure's gap is zero in r²SCAN."]}, "run_times": {"relaxation_and_ground_state": ["The learned potential PET-OMat, first guess at the structure, which DFT may not use (4 atoms): 8 s on 4 vCPUs (AMD EPYC).", "r²SCAN single point, 15 runs: from 9 s (4 atoms, 924 k-points, light settings) to 63 s (8 atoms, 462 k-points, spin-polarised, light settings) on 4 vCPUs, summing to 5.3 min.", "r²SCAN single point, 11 runs (8 atoms, spin-polarised): from 10 s (490 k-points, light settings) to 29 s (480 k-points, light settings) on 16 vCPUs (AMD EPYC), summing to 3.2 min.", "r²SCAN relaxation (4 atoms, 720 k-points, spin-polarised, 6 steps): 26 s on 4 vCPUs (AMD EPYC).", "r²SCAN relaxation, 4 runs (spin-polarised): from 12 s (4 atoms, 720 k-points, 2 steps) to 39 s (4 atoms, 4,356 k-points, 5 steps) on 16 vCPUs (AMD EPYC), summing to 86 s.", "r²SCAN single point, 2 runs (4 atoms, 924 k-points, spin-polarised, light settings): 45 to 53 s each on 4 vCPUs (AMD EPYC).", "r²SCAN single point with band energies (4 atoms, 4,356 k-points, bands at 686 k-points, spin-polarised): 25 s on 16 vCPUs (AMD EPYC).", "r²SCAN single point with density of states (4 atoms, 2,744 k-points, spin-polarised): 23 s on 16 vCPUs (AMD EPYC).", "r²SCAN+SOC single point with density of states (4 atoms, 2,744 k-points): 46 s on 16 vCPUs (AMD EPYC).", "Together these used 2.1 vCPU-hours."]}}